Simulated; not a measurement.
{"formula": "SiSe", "space_group": "Cmc2_1", "property": "Seebeck coefficient against doping and temperature", "of": {"carriers": "electrons"}, "method": {"name": "Boltzmann equation at a constant relaxation time, on HSE06's bands with spin–orbit coupling, as our own script fitted them to its levels and r²SCAN's", "program": "The DFT code and BoltzTraP2 26.3.1", "known_error": "In our tests on 16 doped crystals with gaps under 1 eV in r²SCAN, it missed 66 measured coefficients by 20 μV/K in the median, and nine in ten by under 70."}, "notes": ["BoltzTraP2 interpolated the bands from 338 k-points that symmetry leaves distinct, and misses further points near the edges by about 1 meV.", "Each mass is that of one parabolic band with as many electrons and the same conductivity or Seebeck coefficient. Those are of the electrons alone, and count the undoped crystal's own among them.", "While one sign of carrier conducts, the coefficient depends on how the relaxation time changes with energy, and not on its length. The second set of values has scattering in proportion to the density of states, which in doped crystals missed measurements by more, nearly always falling short, and sometimes had the wrong sign.", "Doping only moves the Fermi level in the static crystal's bands, which is crude at 10²¹ per cm³. Phonon drag and polarons are left out, and whether the crystal can be so doped or so heated isn't calculated."], "caution": "Some of these results are doubtful; see the notes after them.", "values": {"net_doping_per_cm3": [1e+18, 1e+19, 1e+20, 1e+21], "seebeck_coefficient_microvolt_per_K": {"300 K": [-435, -244, -100, -27], "600 K": [-541, -345, -166, -54], "900 K": [-572, -401, -212, -78]}, "seebeck_coefficient_with_scattering_by_density_of_states_microvolt_per_K": {"300 K": [-369, -181, -55, -5], "600 K": [-473, -279, -120, -12], "900 K": [-523, -342, -164, -27]}, "seebeck_coefficient_by_axis_microvolt_per_K": {"a": {"300 K": [-439, -250, -108, -24], "600 K": [-544, -348, -165, -45], "900 K": [-582, -396, -205, -67]}, "b": {"300 K": [-404, -210, -46, -94], "600 K": [-483, -287, -111, -157], "900 K": [-390, -375, -214, -187]}, "c": {"300 K": [-436, -245, -100, -25], "600 K": [-542, -346, -168, -50], "900 K": [-577, -403, -215, -73]}}, "conductivity_over_relaxation_time_1e18_per_ohm_m_s": {"300 K": [0.07, 0.7, 6.4, 55], "600 K": [0.065, 0.65, 6.2, 55], "900 K": [0.065, 0.62, 6.0, 54]}, "conductivity_over_relaxation_time_by_axis_1e18_per_ohm_m_s": {"a": {"300 K": [0.049, 0.48, 4.8, 34], "600 K": [0.047, 0.47, 4.6, 33], "900 K": [0.046, 0.45, 4.4, 33]}, "b": {"300 K": [0.011, 0.11, 0.62, 5.8], "600 K": [0.0073, 0.07, 0.49, 7.2], "900 K": [0.0064, 0.054, 0.45, 8.8]}, "c": {"300 K": [0.15, 1.5, 14, 130], "600 K": [0.14, 1.4, 13, 120], "900 K": [0.14, 1.3, 13, 120]}}, "undoped_seebeck_coefficient_microvolt_per_K": {"600 K": -267, "900 K": -185}, "undoped_seebeck_coefficient_with_scattering_by_density_of_states_microvolt_per_K": {"600 K": -526, "900 K": -341}, "undoped_seebeck_coefficient_by_axis_microvolt_per_K": {"a": {"600 K": -694, "900 K": -459}, "b": {"600 K": 676, "900 K": 522}, "c": {"600 K": -324, "900 K": -225}}, "undoped_conductivity_over_relaxation_time_1e18_per_ohm_m_s": {"600 K": 0.00036, "900 K": 0.017}, "undoped_conductivity_over_relaxation_time_by_axis_1e18_per_ohm_m_s": {"a": {"600 K": 0.0002, "900 K": 0.0093}, "b": {"600 K": 0.00013, "900 K": 0.0056}, "c": {"600 K": 0.00074, "900 K": 0.035}}, "undoped_carriers_of_each_sign_per_cm3": {"600 K": 3500000000000000.0, "900 K": 1.7e+17}, "fermi_level_above_the_conduction_band_bottom_eV": {"300 K": [-0.06, 0.0, 0.11, 0.47], "600 K": [-0.19, -0.07, 0.08, 0.46], "900 K": [-0.34, -0.16, 0.05, 0.44]}, "conductivity_mass_in_electron_masses": {"300 K": [0.4, 0.4, 0.44, 0.51], "600 K": [0.43, 0.44, 0.46, 0.51], "900 K": [0.46, 0.46, 0.47, 0.52]}, "seebeck_mass_in_electron_masses": {"300 K": [0.64, 0.65, 0.78, 0.9], "600 K": [0.72, 0.73, 0.76, 0.9], "900 K": [0.75, 0.75, 0.77, 0.91]}, "highest_power_factor_over_relaxation_time_1e10_W_per_m_K2_s": {"300 K": 6.4, "600 K": 17, "900 K": 33}, "doping_at_that_power_factor_per_cm3": {"300 K": 1e+20, "600 K": 1e+20, "900 K": 1e+21}, "seebeck_coefficient_at_that_power_factor_microvolt_per_K": {"300 K": -100, "600 K": -140, "900 K": -78}, "with_a_coefficient_of_at_least_100_microvolt_per_K": {"highest_power_factor_over_relaxation_time_1e10_W_per_m_K2_s": {"900 K": 31}, "doping_at_that_power_factor_per_cm3": {"900 K": 3e+20}, "seebeck_coefficient_at_that_power_factor_microvolt_per_K": {"900 K": -133}}, "gap_of_these_bands_eV": 1.01}, "structure": {"cell": {"a": 3.506, "b": 14.032, "c": 3.967}, "sites": [["Si", "4a", 0, 0.0457, 0], ["Se", "4a", 0, 0.3493, 0.4433]], "relaxed_in": "r²SCAN+rVV10", "starting_structure": "a calculated one from the Alexandria database"}, "ground_state": {"method": "r²SCAN+rVV10", "program": "dft", "energy_above_hull_meV_per_atom": 47, "magnetic_order": "none"}, "notes_on_the_results": {"notes": ["The bands are r²SCAN's, corrected by a fit to HSE06's own levels at 70 k-points. Near the edges the fit misses a point that is left out of it by about 1 meV, on average.", "The bands have a gap of 1.01 eV, against a gap of 0.62 eV in r²SCAN with spin–orbit coupling.", "Within 0.3 eV of their bottom, the conduction bands have minima at Γ (one valley).", "The undoped crystal's own electrons and holes change the coefficient by 10 μV/K or more up to 10¹⁸ per cm³ at 900 K, and the second set's often at heavier doping and lower temperature too. Those values hang on the gap, and on giving electrons and holes the same relaxation time.", "The undoped values hang on the gap, and the coefficient above all on the assumption that electrons and holes have the same relaxation time. At 600 K they hold only for a perfect crystal, since a real one's defects can outnumber so few carriers. At 300 K the gap is too wide for the sums to give them.", "The values without an axis are for grains of all orientations side by side. It can conduct under 5% as well along b as it does at best, so the coefficient there is of little use, and a few carriers of the other sign can set it.", "The highest power factor is sought among the dopings of 10¹⁷ to 10²¹ per cm³ that give the coefficient the carriers' own sign, and leave the Fermi level within 0.5 eV of the gap. At 900 K it is still rising at one of those limits. At 900 K its coefficient is under 100 μV/K in size, so the carriers' own conduction of heat would leave a poor thermoelectric.", "The remaining notes are on the crystal's structure and ground state.", "At its size, the gap in r²SCAN+rVV10 is typically 20 to 40% too narrow, by our tests, and can be under half the real one."]}, "run_times": {"this_property": ["r²SCAN single point, 2 runs (4 atoms): 5 s (100 k-points) and 5 s (450 k-points) on 4 vCPUs.", "r²SCAN single point with band energies, 2 runs (4 atoms, 216 k-points): 10 s (bands at 221 k-points) and 12 s (bands at 15 k-points) on 4 vCPUs.", "r²SCAN+SOC single point with band energies, 3 runs (4 atoms, 216 k-points): from 10 s (bands at 125 k-points) to 17 s (bands at 96 k-points) on 16 vCPUs (AMD EPYC), summing to 38 s.", "r²SCAN+SOC single point with band energies, 2 runs (4 atoms, 216 k-points): 9 s (bands at 3 k-points) and 12 s (bands at 22 k-points) on 4 vCPUs (AMD EPYC).", "Gaussian-process model of a hybrid's correction to the bands, 3 runs: 1 s each on 4 vCPUs (Intel Xeon), summing to 3 s.", "HSE06+SOC single point with band energies, 2 runs (4 atoms, 72 k-points, light settings): 47 s (bands at 20 k-points) and 87 s (bands at 28 k-points) on 16 vCPUs (AMD EPYC).", "BoltzTraP2, band interpolation and Boltzmann transport (4 atoms, 8 bands, 338 irreducible k-points): 5 s on 4 vCPUs (Intel Xeon).", "BoltzTraP2, band interpolation and search for valleys (4 atoms, 8 bands, 338 irreducible k-points): 4 s on 4 vCPUs (Intel Xeon).", "Together these used 50 vCPU-minutes."]}}